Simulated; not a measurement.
{"formula": "MnO", "space_group": "Fm-3m", "property": "the optical frequencies, with the atoms that move in each", "method": {"name": "lattice dynamics at Γ, starting from the crystal as relaxed in HSEsol", "program": "our DFT code", "run_in": "HSEsol", "as_run": ["Our DFT code calculated the vibrations at Γ by perturbation theory in HSEsol, for the relaxed crystal, in its magnetic order and averaged over that order's domains."], "in_general": "The harmonic frequencies at the zone centre of the primitive cell are calculated in the ground state's own method and magnetic order, for a metal or an insulator. They leave out the longitudinal shift, anharmonicity and the rest of the zone, so they can't show that a crystal is stable. Against 15 or more crystals' measurements, r²SCAN's and HSE06's highest frequency was typically 2 or 3% off, more if soft. Our DFT code gives the force constants, or VASP the forces on displaced atoms, from which our own scripts take them. The scripts impose the crystal's symmetry and the acoustic sum rule, and find the modes."}, "structure": {"cell": {"a": 4.385}, "sites": [["Mn", "4a", 0, 0, 0], ["O", "4b", 0.5, 0.5, 0.5]], "relaxed_in": "HSEsol", "starting_structure": "a measured one from the Crystallography Open Database"}, "values": {"lowest_optical_vibration_at_Γ_in_cm⁻¹": 259, "highest_vibration_at_Γ_without_the_longitudinal_shift_in_cm⁻¹": 259}, "notes_on_the_results": {"notes": ["Our DFT code calculated the vibrations at Γ by perturbation theory in HSEsol, for the relaxed crystal, in its magnetic order and averaged over that order's domains.", "Optical vibrations at Γ in cm⁻¹: 259 (×3). Its kinetic energy is 77% O and 23% Mn. In a polar crystal these are the transverse frequencies.", "Each element's frequency in cm⁻¹, if one of its atoms moved in every primitive cell, all in step, with the other atoms held, as a root mean square over sites and directions: Mn 123 and O 228. That leaves out the forces between an atom and its own copies, the nearest 3.1 Å away, so an atom that moved alone could be far faster. The root mean square of all the frequencies at Γ, with the three acoustic ones as zero, is 183 cm⁻¹."]}, "run_times": {"this_calculation": ["Our DFT code, HSEsol DFPT Γ-point phonons with their ground state (4 atoms, 432 k-points, spin-polarised): 4.3 min on 16 vCPUs (AMD EPYC)."]}}